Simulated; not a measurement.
{"formula": "NaTcO4", "space_group": "I4_1/a", "property": "dielectric response", "method": {"name": "r²SCAN perturbation theory, at 0 K", "program": "dft", "known_error": "In our tests against measurements, in r²SCAN, electronic permittivities under 5, in transition metals' compounds, were typically 10% off (4 crystals), and static ones under 20 were 4% off (85, mostly measured at room temperature)."}, "notes": ["The indices and the reflectance, at normal incidence, hold well below the gap and above the vibrations, and the polarisability is by Clausius and Mossotti's relation. A single permittivity is a mean over directions, and the single index and the reflectance follow from the mean electronic permittivity. The principal indices are listed lowest first, and the birefringence is their spread.", "Tensors have x along a and y in the plane of a and b, and a Born tensor is that of the atom at its site's listed position, with a row for each direction of the field.", "The listed frequencies are harmonic, at Γ and transverse, with each degenerate set given once. Stability away from Γ wasn't calculated.", "The remaining notes are on the crystal's structure and ground state.", "The gap in r²SCAN is typically 20 to 30% too narrow, by our tests."], "caution": "The crystal's structure or ground state is in some doubt; see the notes after the results.", "values": {"static_permittivity": 7.45, "electronic_permittivity": 3.06, "ionic_permittivity": 4.39, "refractive_index": 1.75, "principal_refractive_indices": [1.724, 1.724, 1.794], "birefringence": 0.07, "reflectance_below_the_gap": 0.074, "electronic_polarisability_Å3_per_formula_unit": 7.96, "static_permittivity_tensor": [[7.76, 0, 0], [0, 7.76, 0], [0, 0, 6.83]], "electronic_permittivity_tensor": [[2.97, 0, 0], [0, 2.97, 0], [0, 0, 3.22]], "born_charges_e": [{"site": "Na", "mean": 1.36, "tensor": [[1.41, -0.07, 0], [0.07, 1.41, 0], [0, 0, 1.26]]}, {"site": "Tc", "mean": 3.58, "tensor": [[3.3, 0.28, 0], [-0.28, 3.3, 0], [0, 0, 4.14]]}, {"site": "O", "mean": -1.23, "tensor": [[-0.96, 0.45, -0.57], [0.55, -1.39, 0.55], [-0.49, 0.69, -1.35]]}], "infrared_active_frequencies_cm-1": [103, 133, 136, 293, 322, 388, 886, 906], "permittivity_that_each_adds": [0.14, 2.6, 0.8, 0.22, 0.19, 0.01, 0.18, 0.26], "other_optical_frequencies_cm-1": [100, 112, 131, 149, 159, 189, 218, 321, 327, 364, 379, 390, 894, 937, 939, 941], "highest_polar_longitudinal_frequency_cm-1": 966}, "structure": {"origin_choice": 2, "cell": {"a": 5.305, "c": 11.659}, "sites": [["Na", "4a", 0, 0.25, 0.125], ["Tc", "4b", 0, 0.25, 0.625], ["O", "16f", 0.133, 0.0177, 0.7078]], "relaxed_in": "r²SCAN", "starting_structure": "a calculated one from the Open Quantum Materials Database"}, "ground_state": {"method": "r²SCAN", "program": "dft", "energy_above_hull_meV_per_atom": 0, "magnetic_order": "none"}, "notes_on_the_results": {"notes": ["Of the 4.39 that the ions add to the mean permittivity, 2.60 comes from the vibration at 133 cm⁻¹ (kinetic energy 81% Na and 13% O) and 0.80 from that at 136 cm⁻¹ (87% Na). The lowest vibration that adds 0.1 or more is at 103 cm⁻¹ (92% O), and adds 0.14. The polar vibrations' mean frequency, weighted by what each adds and taken over inverse squares, is 145 cm⁻¹.", "The lowest optical vibration's kinetic energy is 66% Tc and 27% O, and the highest one's 100% O.", "The structure's symmetry forbids piezoelectricity.", "The remaining notes are on the crystal's structure and ground state.", "Learned potentials relaxed some other structures of this formula and put them higher, and DFT didn't calculate them, so one may still be lower."]}, "run_times": {"this_property": ["r²SCAN DFPT Γ-point phonons, permittivity and Born charges with their ground state (12 atoms, 75 k-points, further k-points of its own for the field's response): 16 s on 16 vCPUs (AMD EPYC)."]}}